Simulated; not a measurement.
{"formula": "TaMoS4", "space_group": "Pm", "property": "one free layer's structure and bands, and the energy to peel it off the crystal", "method": {"name": "r²SCAN+rVV10, with HSE06 for the gap that is marked so", "program": "dft", "known_error": "Layers with moments or a Hubbard U are all but untested against measurement, and in our tests of r²SCAN+rVV10 on others its exfoliation energies lay within the wide scatter of measurements for three crystals and 35% under the one measurement for a fourth, the gaps of 11 monolayers were on average a fifth narrower than tunnelling spectra give on a substrate (which itself narrows them), and the ionisation energies of three dichalcogenides were within 0.15 eV of the usual values on a substrate, so that with the narrow gaps their affinities came out 0.4 to 0.6 eV too large, while wide-gap BN's ionisation energy was 1.5 eV too small. Those tests were all without HSE06."}, "notes": ["Those differ slightly, which adds to the error of any difference between the runs, and can by itself fail a check.", "The gap is called direct or indirect in the zone of the layer's magnetic cell.", "Here k is in the reciprocal vectors of the layer's cell.", "The layer's other figures leave out spin–orbit coupling.", "The free layer keeps the order of spins that it has within the crystal, and no other was tried.", "The shortest contact between the crystal's layers is S–S.", "The layer was relaxed with about 14 Å of vacuum between its images, keeping its symmetry, and wasn't tested for distortions or unstable vibrations. Its cell is converged to about 0.3% by its stress, with any steps made between relaxations in fixed cells.", "The space group and the ground state are the bulk crystal's, as are the sizes of the errors in the later notes, though their warnings about the method hold for the layer too.", "The remaining notes are on the crystal's structure and ground state.", "The ground state's two gaps alone don't show whether spin–orbit coupling has inverted the bands.", "r²SCAN+rVV10 can choose the wrong magnetic order, or give one to a crystal that really has none."], "caution": "Some of these results are doubtful; see the notes after them.", "structure": {"free_layer": {"layer_group_in_its_standard_setting": "pm2m", "cell": {"a": 6.526, "b": 6.529, "gamma": 119.98}, "columns": ["element", "x", "y", "height_Å", "moment_within_its_sphere_μB"], "atoms": [["Ta", 0.2507, 0.0013, 0.0, 0.0], ["Ta", 0.7507, 0.0013, 0.0, 0.0], ["Mo", 0.246, 0.492, 0.0, -0.27], ["Mo", 0.746, 0.492, 0.0, 0.27], ["S", 0.0825, 0.1651, -1.562, 0.01], ["S", 0.5825, 0.1651, -1.562, -0.01], ["S", 0.0797, 0.6595, -1.525, 0.0], ["S", 0.5797, 0.6595, -1.525, 0.0], ["S", 0.0797, 0.6595, 1.525, 0.0], ["S", 0.5797, 0.6595, 1.525, 0.0], ["S", 0.0825, 0.1651, 1.562, 0.01], ["S", 0.5825, 0.1651, 1.562, -0.01]], "relaxed_in": "r²SCAN+rVV10"}, "bulk_crystal": {"cell": {"a": 5.655, "b": 3.263, "c": 6.372, "beta": 107.36}, "sites": [["Ta", "1a", 0, 0, 0], ["Mo", "1b", 0.4906, 0.5, 0.9996], ["S", "1a", 0.5739, 0, 0.7491], ["S", "1a", 0.7422, 0, 0.25], ["S", "1b", 0.0772, 0.5, 0.7425], ["S", "1b", 0.2501, 0.5, 0.2564]], "relaxed_in": "r²SCAN+rVV10", "starting_structure": "a calculated one from the Materials Project"}}, "values": {"exfoliation_energy_meV_per_Å2": 24.3, "exfoliation_energy_meV_per_atom": 75, "layer_band_gap_eV": 0.24, "layer_gap_is_direct": false, "layer_least_direct_gap_eV": 0.37, "layer_valence_top_at": "a point near k = (0.25, 0.21)", "layer_conduction_bottom_at": "k = (0, 0.5)", "layer_band_gap_hse06_eV": 0.69, "layer_band_gap_with_spin_orbit_eV": 0.21, "layer_ionisation_energy_eV": 6.24, "layer_electron_affinity_eV": 6.0, "layer_magnetic_order": "antiferromagnetic", "layer_thickness_between_outermost_nuclei_Å": 3.12, "layer_strain_when_freed_percent": 0.0, "layer_spacing_in_the_crystal_Å": 6.08, "shortest_contact_between_layers_Å": 3.52}, "ground_state": {"method": "r²SCAN+rVV10", "program": "dft", "energy_above_hull_meV_per_atom": 8, "magnetic_order": "antiferromagnetic"}, "notes_on_the_results": {"notes": ["Where the edges lie is less sure than the gap, since other valleys may come close.", "In HSE06, by the DFT code, at the same positions and without spin–orbit coupling, the layer's gap is 0.69 eV. The crystal's gap in HSE06 is 0.60 eV.", "In the DFT code's r²SCAN+rVV10, the layer's gap is 0.21 eV with spin–orbit coupling and 0.24 eV without. The run with the coupling was started with the spins along the layer's normal.", "The cell given is the layer's magnetic one, with 2 times the area of its chemical cell.", "The remaining notes are on the crystal's structure and ground state.", "In r²SCAN+rVV10, a gap as narrow as this crystal's is often half the real one, or less."]}, "run_times": {"this_property": ["r²SCAN+rVV10 single point, 6 runs (12 atoms, spin-polarised): from 13 s to 24 s (both of those: 150 k-points) on 16 vCPUs (AMD EPYC), summing to 1.8 min.", "r²SCAN+rVV10 single point (12 atoms, 25 k-points, spin-polarised, cell with vacuum): 35 s on 4 vCPUs (AMD EPYC).", "r²SCAN+rVV10 relaxation in a fixed cell, 3 runs (12 atoms, 25 k-points, spin-polarised, cell with vacuum): from 19 s to 28 s (both of those: 5 steps) on 16 vCPUs (AMD EPYC), summing to 67 s.", "r²SCAN+rVV10 single point with band energies, 5 runs (12 atoms, spin-polarised, cell with vacuum): from 18 s (24 k-points, bands at 13 k-points) to 32 s (25 k-points, bands at 60 k-points) on 16 vCPUs (AMD EPYC), summing to 2.3 min.", "HSE06 single point with band energies, 8 runs (12 atoms, spin-polarised): from 79 s (36 k-points, bands at 5 k-points) to 3.8 min (12 k-points, bands at 17 k-points) on 16 vCPUs (AMD EPYC), summing to 17 min.", "PBEsol+U single point, 4 runs (12 atoms, spin-polarised): from 10 s (16 k-points) to 14 s (9 k-points, cell with vacuum) on 4 vCPUs (AMD EPYC), summing to 48 s.", "PBEsol+U search for the lowest filling of the orbitals, 2 runs (12 atoms, spin-polarised, light settings): 19 s (16 k-points) and 37 s (9 k-points, cell with vacuum) on 4 vCPUs (AMD EPYC).", "HSE06 single point with band energies (12 atoms, 12 k-points, bands at 5 k-points, spin-polarised): 5.4 min on 32 vCPUs (AMD EPYC).", "HSE06 single point with band energies (12 atoms, 36 k-points, bands at 5 k-points, spin-polarised): 4.3 min on 16 vCPUs (AMD EPYC).", "r²SCAN+rVV10+SOC single point with band energies (12 atoms, 24 k-points, bands at 13 k-points, cell with vacuum): 2.1 min on 32 vCPUs (AMD EPYC).", "Together these used 11 vCPU-hours."]}}